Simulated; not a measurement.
{"formula": "ZnIn2S4", "space_group": "Fd-3m", "property": "point defect", "of": {"defect": "S on Zn's site"}, "method": {"name": "HSE06 supercell at one k-point, with the atoms held where r²SCAN left them after a search in PBEsol, and corrected for its size", "program": "VASP 6.6.1, with our DFT code for the band gap and the permittivities, and pydefect 0.10.1 for the correction"}, "notes": ["Only the nearest neighbours are listed, so longer bonds may be left out.", "The remaining notes are on the crystal's structure and ground state.", "The gap in r²SCAN is typically 20 to 30% too narrow, by our tests."], "caution": "Some of these results are doubtful; see the notes after them.", "values": {"host_band_gap_eV": 2.36, "stable_charges": [4, 3, 2, 1, 0, -1, -2], "transition_levels": [{"charges": "+4/+3", "above_valence_band_eV": 0.01, "below_conduction_band_eV": 2.35}, {"charges": "+3/+2", "above_valence_band_eV": 0.24, "below_conduction_band_eV": 2.12}, {"charges": "+2/+1", "above_valence_band_eV": 0.57, "below_conduction_band_eV": 1.79}, {"charges": "+1/0", "above_valence_band_eV": 0.91, "below_conduction_band_eV": 1.45}, {"charges": "0/-1", "above_valence_band_eV": 1.59, "below_conduction_band_eV": 0.77}, {"charges": "-1/-2", "above_valence_band_eV": 1.95, "below_conduction_band_eV": 0.41}]}, "structure": {"origin_choice": 2, "cell": {"a": 10.641}, "sites": [["Zn", "8a", 0.125, 0.125, 0.125], ["In", "16d", 0.5, 0.5, 0.5], ["S", "32e", 0.254, 0.254, 0.254]], "relaxed_in": "r²SCAN", "starting_structure": "a calculated one from the Materials Project"}, "ground_state": {"method": "r²SCAN", "program": "our DFT code", "energy_above_hull_meV_per_atom": 0, "magnetic_order": "none"}, "notes_on_the_results": {"notes": ["Charges from +4 to −2 were calculated, in a supercell of 56 atoms whose images lie 10.6 Å apart. There, at one mean-value k-point, away from Γ, VASP relaxed 27 defect structures with PBEsol, and then, with r²SCAN, the best at each charge that the defect held. A relaxation stops, often at its first step in the second functional, once it is predicted to gain under 4 meV more in the first or 8 meV in the second, and that gain is counted. One that runs out of steps may have up to 50 meV left. The size correction (after Kumagai and Oba) uses a static permittivity of 13.0.", "VASP then ran HSE06 on seven of the defect's structures and on the perfect cell, with the atoms held. Those are the states that were stable in r²SCAN or might become so, and the hybrid hasn't tested any other charge. The valence-band top is the perfect cell's highest level, moved by r²SCAN's step from its k-point to the true top, and the gap of 2.4 eV is HSE06's by our DFT code.", "As the Fermi level rises through the gap, the defect's charge goes from +4 to +3, then +2, then +1, then 0, then −1, then −2. (+4/+3) lies 0.01 eV above the valence-band top and 2.35 eV below the conduction-band bottom. (+3/+2) lies 0.24 eV above the valence-band top and 2.12 eV below the conduction-band bottom. (+2/+1) lies 0.57 eV above the valence-band top and 1.79 eV below the conduction-band bottom. (+1/0) lies 0.91 eV above the valence-band top and 1.45 eV below the conduction-band bottom. (0/−1) lies 1.59 eV above the valence-band top and 0.77 eV below the conduction-band bottom. (−1/−2) lies 1.95 eV above the valence-band top and 0.41 eV below the conduction-band bottom.", "Counting from the valence-band top, the study from r²SCAN's energies, in the same gap, has (+3/+2) at 0.08 eV; (+2/+1) at 0.67 eV; (+1/0) at 0.87 eV; (0/−1) at 1.58 eV; (−1/−2) at 1.95 eV. Not all of that study's levels are settled.", "At a charge of +4, it has 4 S at 1.96 to 2.51 Å, where Zn had 4 S at 2.38 Å. At a charge of +3, with one unpaired electron and 47% of the atoms' spin on two S, it has 3 S at 2.03 to 2.11 Å, where Zn had 4 S at 2.38 Å (of which 1 S is now 2.82 Å away), and lies 0.3 Å off the site. At a charge of +2, it has 3 S at 1.93 to 2.53 Å, where Zn had 4 S at 2.38 Å (of which 1 S is now 2.62 Å away). At a charge of +1, with one unpaired electron and 41% of the atoms' spin on one S, it has 2 S at 2.04 to 2.07 Å, where Zn had 4 S at 2.38 Å (of which 2 S are now 2.79 to 2.96 Å away), and lies 0.5 Å off the site. At a charge of 0, it has 3 S at 2.15 to 2.41 Å, where Zn had 4 S at 2.38 Å (of which 1 S is now 3.35 Å away), and lies 0.8 Å off the site.", "At a charge of +2, HSE06 leaves a force of 0.8 eV/Å, net of any in the perfect cell, on an atom, so that state might gain up to some tenths of an eV by relaxing.", "That near the valence-band top, and at so high a charge, (+4/+3) and (+3/+2) may not lie in the gap at all, given the error of the correction for the cell's size.", "The charge +3 is stable by only 0.11 eV, which is within this method's error, so it may not be stable at all."], "on_the_method": {"known_error": "This sort of defect wasn't checked systematically, but donors' levels deeper than 0.1 eV were 0.3 eV from measured ones on average, and anion vacancies' 0.5 eV."}}, "run_times": {"this_property": ["Our DFT code, r²SCAN single point (14 atoms, 3×3×3 k-mesh): 7 s on 4 vCPUs (Intel Xeon).", "Our DFT code, HSE06 single point with band energies (14 atoms, 3×3×3 k-mesh, bands at 1 k-point): 37 s on 16 vCPUs (Intel Xeon).", "Our DFT code, r²SCAN single point with band energies (14 atoms, 4×4×4 k-mesh, bands at 4 k-points): 8 s on 4 vCPUs (Intel Xeon).", "Our DFT code, r²SCAN DFPT Γ-point phonons, permittivity and Born charges with their ground state (14 atoms, 4×4×4 k-mesh, further k-points of its own for the field's response): 37 s on 16 vCPUs (AMD EPYC).", "pydefect, finite-size charge corrections, 34 runs: 2 to 4 s each on 4 vCPUs, summing to 88 s.", "Its runs, timed or not, include those on the perfect crystal, and the semilocal search for the defect's structures."]}}